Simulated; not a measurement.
{"formula": "K2MgBr6", "space_group": "C2/m", "property": "Bader charges", "method": {"name": "r²SCAN+rVV10, with Bader's analysis of the density", "program": "our DFT code", "known_error": "In our tests on over 100 crystals, our DFT code's and VASP's mean charges of an element differed by 0.01 e in the median, and by about 0.3 e at most, in perchlorates, where our DFT code's match a calculation with all the electrons."}, "notes": ["Sites are numbered by element in the order of the structure's list, and are given only where an element's atoms differ by 0.05 e or more.", "A Bader charge is not an oxidation state: in a salt it's usually smaller, and in an alloy it also counts how the atoms share the space.", "Our own script averages the atoms' charges, and gives any maximum of the density on a bond between two like atoms of a non-metal or metalloid to those atoms.", "Electrons between the atoms, as in an electride, count as an atom's unless the density has a maximum there."], "caution": "The crystal's structure or ground state is in some doubt; see the notes after the results.", "values": {"mean_charges_e": {"K": 0.85, "Mg": 1.71, "Br": -0.57}, "charges_of_unlike_sites_e": {"Br1": -0.83, "Br2": -0.44}, "mean_basin_volumes_Å3": {"K": 21.4, "Mg": 6.2, "Br": 38.5}}, "structure": {"cell": {"a": 13.318, "b": 5.847, "c": 7.49, "beta": 104.33}, "sites": [["K", "4i", 0.3345, 0, 0.2778], ["Mg", "2a", 0, 0, 0], ["Br", "4i", 0.1622, 0, 0.8819], ["Br", "8j", 0.0982, 0.2527, 0.3035]], "relaxed_in": "r²SCAN+rVV10", "starting_structure": "a calculated one from the Alexandria database"}, "ground_state": {"method": "r²SCAN+rVV10", "program": "our DFT code", "energy_above_hull_meV_per_atom": 110, "magnetic_order": "none"}, "notes_on_the_results": {"notes": ["The remaining notes are on the crystal's structure and ground state.", "In our runs, under 1% of the halogen-rich crystals that began from a measured structure were metals without moments. So the real crystal may distort, split its valences or take moments, and have a gap, though HSE06 seldom opened one in such a metal's own structure."]}, "run_times": {"this_property": ["Our DFT code, r²SCAN+rVV10 single point with Bader charges (9 atoms, 360 k-points): 7 s on 16 vCPUs (AMD EPYC)."]}}